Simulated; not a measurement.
{"formula": "CsHgAsSe3", "space_group": "P2_1/c", "property": "relaxed structure and formation energy", "method": {"name": "r²SCAN+rVV10", "program": "dft"}, "notes": ["The values with spin–orbit coupling rest on a further run, with no atom moved. All the others leave it out.", "The hull is built from a list of measured and predicted phases of these elements, in the same method. Most of those were relaxed by a learned potential and then loosely by DFT, which in a few left the potential's cell as it was.", "A label such as Se1 counts that element's sites, in the structure's order.", "Our list of phases has no other structure of this formula, so none was compared.", "The gap in r²SCAN+rVV10 is typically 20 to 30% too narrow, by our tests."], "values": {"formation_energy_eV_per_atom": -0.607, "energy_above_hull_meV_per_atom": 0, "cohesive_energy_eV_per_atom": 2.72, "band_gap_eV": 1.77, "gap_is_direct": false, "least_direct_gap_eV": 1.84, "density_g_per_cm3": 5.6, "volume_Å3_per_atom": 31.91, "magnetic_order": "none", "formation_energy_with_spin_orbit_eV_per_atom": -0.611, "band_gap_with_spin_orbit_eV": 1.74, "least_direct_gap_with_spin_orbit_eV": 1.81, "dimensions_of_bonding": 3, "is_polar": false, "nearest_neighbours_Å": {"As–Se": 2.38, "Hg–Se": 2.6, "Cs–Se": 3.64}, "neighbours": {"Cs": "10 Se at 3.64 to 4.24 Å and 1 As at 3.72 Å [1 more As at 4.26 Å]", "Hg": "4 Se (3 at 2.60 to 2.62 and 1 at 3.24 Å) [HgSe₃ trigonal plane; 1 more Se at 3.52 Å]", "As": "3 Se (1 at 2.38, 1 at 2.40 and 1 at 2.43 Å) and 1 Cs at 3.72 Å", "Se1": "1 As at 2.43 Å, 2 Hg at 2.60 and 3.24 Å and 3 Cs (1 at 3.79, 1 at 3.82 and 1 at 4.16 Å)", "Se2": "1 As at 2.40 Å, 1 Hg at 2.62 Å (As–Se–Hg 93°) and 3 Cs (1 at 3.64, 1 at 3.94 and 1 at 4.00 Å)", "Se3": "1 As at 2.38 Å, 1 Hg at 2.61 Å (As–Se–Hg 90°) and 4 Cs at 3.71 to 4.24 Å"}, "shortest_distances_of_other_pairs_Å": {"Hg–As": 3.53}, "lowest_mixture_of_other_formulas": [{"formula": "CsAsSe2", "space_group": "P2_1/c", "share_of_atoms": 0.667, "formation_energy_eV_per_atom": -0.763, "structure_is_from": "the Materials Project"}, {"formula": "HgSe", "space_group": "P3_221", "share_of_atoms": 0.333, "formation_energy_eV_per_atom": -0.254, "structure_is_from": "the Materials Project"}], "energy_above_that_mixture_meV_per_atom": -14}, "measured": ["Measured at an unlisted temperature: a = 6.957 Å, b = 14.917 Å, c = 9.536 Å and β = 129.48° (Tian et al., RSC Advances, 2020; COD 7241291). The relaxed volume is 0.3% larger. In the measured cell, the relaxed fractional coordinates put every atom within 0.05 Å of its measured place.", "Measured: volume 31.83 Å³/atom (296 K, diffraction)."], "structure": {"cell": {"a": 6.973, "b": 14.833, "c": 9.607, "beta": 129.58}, "sites": [["Cs", "4e", 0.051, 0.1893, 0.2037], ["Hg", "4e", 0.3532, 0.0398, 0.7507], ["As", "4e", 0.2413, 0.5492, 0.8503], ["Se", "4e", 0.1842, 0.0778, 0.9188], ["Se", "4e", 0.2613, 0.6147, 0.0874], ["Se", "4e", 0.4348, 0.6636, 0.8035]], "relaxed_in": "r²SCAN+rVV10", "before_relaxation": {"source": "a measured one from the Crystallography Open Database", "space_group": "P2_1/c", "cell": {"a": 6.957, "b": 14.917, "c": 9.536, "beta": 129.48}, "sites": [["Cs", "4e", 0.058, 0.1906, 0.2052], ["Hg", "4e", 0.3509, 0.0399, 0.7477], ["As", "4e", 0.2347, 0.5482, 0.8459], ["Se", "4e", 0.1882, 0.078, 0.9186], ["Se", "4e", 0.2573, 0.6126, 0.085], ["Se", "4e", 0.4302, 0.6609, 0.7999]]}}, "notes_on_the_results": {"notes": ["DFT reaches this structure both by itself and after a learned potential has taken the relaxation's first steps. No distortion of lower symmetry was looked for, except any that an order of spins or orbitals brings, so the crystal may be unstable against one.", "Through its 4 Se, Hg shares an edge with 1 Hg, and corners with 4 As. Through its 3 Se, As shares corners with 4 Hg. That count leaves out Cs.", "The formation energy is relative to bcc Cs, solid Hg, grey As and trigonal Se.", "The HgSe in the mixture lies 24 meV per atom below its usual form, which is in space group F-43m (COD 9000047).", "No moments survive from a start with parallel spins.", "The band gap is indirect, from Γ to the zone-boundary point k = (0.5, 0, −0.5). The least direct gap lies at Γ. Here k is in the reciprocal axes of the conventional cell."], "on_the_method": {"known_error": "On compounds with a large volume per atom in our tests, it missed measured formation enthalpies by 0.06 eV per atom and volumes by 1.7% on average. Its competing phases and elements may have used any of our builds. Put on one zero, their energies agreed within 0.13 meV per atom in nine of ten, but about one magnetic run in fifty ended in another state."}}, "run_times": {"relaxation_and_ground_state": ["The learned potential PET-MAD, first guess at the structure, which DFT may not use (24 atoms): 11 s on 4 vCPUs (Intel Xeon).", "r²SCAN+rVV10 single point, 3 runs (24 atoms): from 16 s (12 k-points, spin-polarised) to 23 s (60 k-points) on 16 vCPUs (AMD EPYC), summing to 57 s.", "r²SCAN+rVV10 single point (24 atoms, 8 k-points): 23 s on 4 vCPUs (AMD EPYC).", "r²SCAN+rVV10 relaxation, 2 runs (24 atoms): 22 s (8 k-points, 7 steps) and 26 s (12 k-points, 9 steps) on 16 vCPUs (AMD EPYC).", "r²SCAN+rVV10 single point with band energies, 3 runs (24 atoms, 12 k-points): from 17 s (bands at 10 k-points) to 37 s (bands at 30 k-points) on 16 vCPUs (AMD EPYC), summing to 88 s.", "r²SCAN+rVV10+SOC single point with band energies (24 atoms, 8 k-points, bands at 13 k-points): 42 s on 16 vCPUs (AMD EPYC).", "Together these used 65 vCPU-minutes."]}}